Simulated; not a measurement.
{"series": "Reduction of V(IV) with 2 × L, at a net charge of −1, to V(III), with a proton for each electron", "what_changes": "the ligand L", "about": "These values are gathered from the members' own records, and the series may have further members that aren't given here. A pair of members is compared in the methods that have both. The methods disagree on it if two put it in opposite orders, each by more than any stated margin, and it's otherwise too close to tell if one is within that margin. Signs are counted likewise. A percentage is null where the mean size is within the margin. Agreement between methods doesn't show that they're right.", "quantities": [{"quantity": "standard potential against the hydrogen electrode, in V, with 12 outer waters", "methods_and_checks": ["Single points in def2-TZVPD and SMD water, with any CCSD(T) in a local approximation (DLPNO) and near its basis limit, on B3LYP-D4's structures and vibrations of the lowest forms that a learned potential proposed, at 25 °C. Any CCSD(T) has ωB97M-V's outer waters. All methods share their arrangements, which scatter by about 6 kJ/mol a solute, so small differences between members may be chance. Against 76 potentials that were measured, or follow from measured constants, ωB97M-V's values with 12 outer waters were 0.20 V off on average (34% of their mean size), with a mean error of +0.12. The other methods' average misses were: PBE0-D3(BJ) 0.19, r²SCAN-D4 0.31, CCSD(T) 0.08 (on 12). Between like-charged cases that differ only in the ion or the ligand, the 104 changes were off by 35% of their measured mean size, and 96% of the 83 of 0.2 V or more had the right sign. Within one oxidation state, the 46 changes were off by 14% of their measured mean size, and 100% of the 35 of 0.2 V or more had the right sign. The check of ωB97M-V, whose marks were 0.3 V, 50% and 85%, was passed."], "members": [{"member": "chloride", "note": "[VOCl₂(OH)(H₂O)]⁻ + H₂O + H⁺ + e⁻ ⇌ [VCl₂(OH)₂(H₂O)₂]⁻.", "ωB97M-V": 0.67, "PBE0-D3(BJ)": 0.47, "r²SCAN-D4": 0.12}, {"member": "fluoride", "note": "[VOF₂(OH)(H₂O)]⁻ + H₂O + H⁺ + e⁻ ⇌ [VF₂(OH)₂(H₂O)₂]⁻.", "ωB97M-V": 0.46, "PBE0-D3(BJ)": 0.24, "r²SCAN-D4": -0.16}], "agreement": {"margin": 0.05, "all methods": {"on_each_member's_sign": {"agree": 1, "disagree": 1}, "on_each_pair's_order": {"agree": 1, "disagree": 0}}, "PBE0-D3(BJ) against ωB97M-V": {"on_each_member's_sign": {"agree": 2, "disagree": 0}, "on_each_pair's_order": {"agree": 1, "disagree": 0}, "mean_difference": -0.21, "mean_absolute_difference_as_percent_of_the_mean_size": 37.2, "mean_absolute_difference_in_changes_between_members_as_percent_of_their_mean_size": 9.5}, "r²SCAN-D4 against ωB97M-V": {"on_each_member's_sign": {"agree": 1, "disagree": 1}, "on_each_pair's_order": {"agree": 1, "disagree": 0}, "mean_difference": -0.585, "mean_absolute_difference_as_percent_of_the_mean_size": 103.5, "mean_absolute_difference_in_changes_between_members_as_percent_of_their_mean_size": 33.3}}}, {"quantity": "standard potential against the hydrogen electrode, in V, with no outer waters", "methods_and_checks": ["Single points in def2-TZVPD and SMD water, with any CCSD(T) in a local approximation (DLPNO) and near its basis limit, on B3LYP-D4's structures and vibrations of the lowest forms that a learned potential proposed, at 25 °C. Each species' form was chosen by ωB97M-V, allowing for outer waters, and so needn't be its lowest without them, or in another method. Against 76 potentials that were measured, or follow from measured constants, ωB97M-V's values with no outer waters were 0.47 V off on average (83% of their mean size), with a mean error of +0.43. The other methods' average misses were: PBE0-D3(BJ) 0.36, r²SCAN-D4 0.27, LC-ωPBE-D3(BJ) 0.44, CCSD(T) 0.29 (on 12). Between like-charged cases that differ only in the ion or the ligand, the 104 changes were off by 29% of their measured mean size, and 99% of the 83 of 0.2 V or more had the right sign. Within one oxidation state, the 46 changes were off by 18% of their measured mean size, and 100% of the 35 of 0.2 V or more had the right sign. The check of ωB97M-V, whose marks were 0.3 V, 50% and 85%, was missed."], "members": [{"member": "chloride", "note": "[VOCl₂(OH)(H₂O)]⁻ + H₂O + H⁺ + e⁻ ⇌ [VCl₂(OH)₂(H₂O)₂]⁻.", "ωB97M-V": 0.33, "PBE0-D3(BJ)": 0.15, "r²SCAN-D4": -0.24, "LC-ωPBE-D3(BJ)": 0.27}, {"member": "fluoride", "note": "[VOF₂(OH)(H₂O)]⁻ + H₂O + H⁺ + e⁻ ⇌ [VF₂(OH)₂(H₂O)₂]⁻.", "ωB97M-V": 0.15, "PBE0-D3(BJ)": -0.05, "r²SCAN-D4": -0.44, "LC-ωPBE-D3(BJ)": 0.07}], "agreement": {"margin": 0.05, "all methods": {"on_each_member's_sign": {"agree": 0, "disagree": 2}, "on_each_pair's_order": {"agree": 1, "disagree": 0}}, "PBE0-D3(BJ) against ωB97M-V": {"on_each_member's_sign": {"agree": 1, "disagree": 0, "too_close_to_tell": 1}, "on_each_pair's_order": {"agree": 1, "disagree": 0}, "mean_difference": -0.19, "mean_absolute_difference_as_percent_of_the_mean_size": 79.2, "mean_absolute_difference_in_changes_between_members_as_percent_of_their_mean_size": 11.1}, "r²SCAN-D4 against ωB97M-V": {"on_each_member's_sign": {"agree": 0, "disagree": 2}, "on_each_pair's_order": {"agree": 1, "disagree": 0}, "mean_difference": -0.58, "mean_absolute_difference_as_percent_of_the_mean_size": 241.7, "mean_absolute_difference_in_changes_between_members_as_percent_of_their_mean_size": 11.1}, "LC-ωPBE-D3(BJ) against ωB97M-V": {"on_each_member's_sign": {"agree": 2, "disagree": 0}, "on_each_pair's_order": {"agree": 1, "disagree": 0}, "mean_difference": -0.07, "mean_absolute_difference_as_percent_of_the_mean_size": 29.2, "mean_absolute_difference_in_changes_between_members_as_percent_of_their_mean_size": 11.1}}}]}